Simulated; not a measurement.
{"formula": "ZrIrZn11", "space_group": "C2/m", "property": "electric field gradients and quadrupole couplings", "method": {"name": "r²SCAN", "program": "dft", "known_error": "These runs use's own PAW data, which differ from the ground state's."}, "notes": ["The gradients are for atoms at rest. Vzz is the tensor's principal value of largest size. A coupling is the size of eQVzz/h, for the isotope's tabulated quadrupole moment Q (Stone, IAEA, INDC(NDS)-0833, 2021). A site's number counts its element's sites in the structure's order.", "Spin–orbit coupling is left out, which can move the gradients at and beside Ir. In our tests it moved some heavy elements' by next to nothing, and Bi's in Bi₂Se₃ by over half.", "At Zr, Zn1, Zn2, Zn3 and Zn4, a coarser mesh of k-points may change the gradient by up to a quarter, or by 0.04 × 10²¹ V/m² where it is small."], "caution": "Some of these results are doubtful; see the notes after them.", "structure": {"cell": {"a": 5.067, "b": 12.367, "c": 6.551, "beta": 111.43}, "sites": [["Zr", "2a", 0, 0, 0], ["Ir", "2c", 0, 0, 0.5], ["Zn", "2d", 0, 0.5, 0.5], ["Zn", "4e", 0.25, 0.25, 0], ["Zn", "8j", 0.102, 0.3939, 0.2095], ["Zn", "8j", 0.1589, 0.1744, 0.3515]], "relaxed_in": "r²SCAN", "starting_structure": "a calculated one from the Alexandria database"}, "values": {"sites": {"Zr": {"Vzz_1e21_V_per_m2": -3.59, "asymmetry": 0.48, "isotope": "91Zr", "quadrupole_coupling_size_MHz": 15.3, "highest_NQR_line_MHz": 4.4}, "Ir": {"Vzz_1e21_V_per_m2": 3.9, "asymmetry": 1.0, "isotope": "191Ir", "quadrupole_coupling_size_MHz": 76.9, "highest_NQR_line_MHz": 44.4}, "Zn1": {"Vzz_1e21_V_per_m2": -8.82, "asymmetry": 0.55, "isotope": "67Zn", "quadrupole_coupling_size_MHz": 26.0, "highest_NQR_line_MHz": 7.41}, "Zn2": {"Vzz_1e21_V_per_m2": 1.39, "asymmetry": 0.67, "isotope": "67Zn", "quadrupole_coupling_size_MHz": 4.11, "highest_NQR_line_MHz": 1.15}, "Zn3": {"Vzz_1e21_V_per_m2": -5.14, "asymmetry": 0.63, "isotope": "67Zn", "quadrupole_coupling_size_MHz": 15.2, "highest_NQR_line_MHz": 4.26}, "Zn4": {"Vzz_1e21_V_per_m2": 4.79, "asymmetry": 0.97, "isotope": "67Zn", "quadrupole_coupling_size_MHz": 14.1, "highest_NQR_line_MHz": 3.75}}}, "ground_state": {"method": "r²SCAN", "program": "dft", "energy_above_hull_meV_per_atom": 58, "magnetic_order": "none"}, "notes_on_the_results": {"notes": ["By Löwdin's projections in the DFT code, Ir's d orbitals hold 8.58 electrons, and dxy + dx²−y² − (dxz + dyz)/2 − dz² is +0.09, with z along the axis of Vzz. These counts move charge from anions to cations, so they compare only between sites with like neighbours, and to about 0.03 electron. A positive imbalance makes Vzz more positive, but uneven p orbitals, which aren't counted, often outweigh it.", "The gradient at Ir is less sure than the known error says.", "Where the asymmetry is near 1, Vzz's sign and axis say little."]}, "run_times": {"this_property": ["r²SCAN single point with electric field gradients (13 atoms, 1,120 k-points): 22 s on 16 vCPUs (Intel Xeon).", "r²SCAN single point with electric field gradients on a coarser k-mesh as a check (13 atoms, 450 k-points): 32 s on 4 vCPUs (Intel Xeon).", "r²SCAN single point (13 atoms, 450 k-points): 17 s on 16 vCPUs (AMD EPYC).", "Together these used 13 vCPU-minutes."]}}